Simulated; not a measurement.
{"formula": "CaAlSi", "space_group": "P-6m2", "property": "relaxed structure and formation energy", "method": {"name": "r²SCAN", "program": "dft", "known_error": "On alloys and other crystals with few anions or none in our tests, it missed measured formation enthalpies by 0.05 eV per atom and volumes by 1.5% on average."}, "notes": ["A learned potential took the relaxation's first steps, and DFT finished it. No distortion of lower symmetry was looked for, except any that an order of spins or orbitals brings, so the crystal may be unstable against one.", "The hull is built from a list of measured and predicted phases of these elements, in the same method. Most of those were relaxed by a learned potential and then loosely by DFT, which in a few left the potential's cell as it was.", "The states at the Fermi level are averaged over about 0.1 eV.", "The formation energy is relative to fcc Ca, fcc Al and diamond Si.", "The relaxed crystal is itself among the listed phases, one from the Materials Project."], "values": {"formation_energy_eV_per_atom": -0.445, "energy_above_hull_meV_per_atom": 0, "cohesive_energy_eV_per_atom": 3.89, "band_gap_eV": 0.0, "states_at_fermi_level_per_eV_per_atom": 0.32, "unenhanced_sommerfeld_coefficient_mJ_per_K2_per_mol_of_atoms": 0.75, "density_g_per_cm3": 2.36, "volume_Å3_per_atom": 22.31, "magnetic_order": "none", "dimensions_of_bonding": 3, "is_polar": false, "nearest_neighbours_Å": {"Al–Si": 2.42, "Ca–Al": 3.27}, "neighbours": {"Ca": "6 Al at 3.27 Å and 6 Si at 3.27 Å", "Al": "3 Si at 2.42 Å and 6 Ca at 3.27 Å", "Si": "3 Al at 2.42 Å and 6 Ca at 3.27 Å"}, "lowest_mixture_of_other_formulas": [{"formula": "CaAl2Si2", "space_group": "P-3m1", "share_of_atoms": 0.417, "formation_energy_eV_per_atom": -0.356, "structure_is_from": "the Materials Project"}, {"formula": "CaSi", "space_group": "Cmcm", "share_of_atoms": 0.333, "formation_energy_eV_per_atom": -0.609, "structure_is_from": "the Materials Project"}, {"formula": "CaAl2", "space_group": "Fd-3m", "share_of_atoms": 0.25, "formation_energy_eV_per_atom": -0.363, "structure_is_from": "the Materials Project"}], "energy_above_that_mixture_meV_per_atom": -3}, "structure": {"cell": {"a": 4.193, "c": 4.396}, "sites": [["Ca", "1a", 0, 0, 0], ["Al", "1d", "1/3", "2/3", 0.5], ["Si", "1f", "2/3", "1/3", 0.5]], "relaxed_in": "r²SCAN", "before_relaxation": {"source": "a calculated one from the Materials Project", "space_group": "P-6m2", "cell": {"a": 4.186, "c": 4.429}, "sites": [["Ca", "1a", 0, 0, 0], ["Al", "1d", "1/3", "2/3", 0.5], ["Si", "1f", "2/3", "1/3", 0.5]]}}, "measured": ["The measured superconducting critical temperature is 6.5 K, by susceptibility, resistivity and heat capacity, on a single crystal (quoted by Kuroiwa et al., arXiv:0802.2765, 2008)."], "notes_on_the_results": {"notes": ["Another structure of this formula, one from the Materials Project in space group P6_3/mmc, lies 1 meV per atom above the crystal, which counts as a tie, and has nearly the same volume.", "No moments survive from a start with parallel spins."]}, "run_times": {"relaxation_and_ground_state": ["The learned potential PET-MAD, first guess at the structure, which DFT may not use (3 atoms): 15 s on 4 vCPUs (Intel Xeon).", "r²SCAN single point, 3 runs (3 atoms): from 2 s (648 k-points, light settings) to 7 s (180 k-points, spin-polarised) on 4 vCPUs, summing to 12 s.", "r²SCAN relaxation, 2 runs (3 atoms, 4 steps): 11 s (9×9×9 k-mesh) and 56 s (3,840 k-points) on 4 vCPUs (Intel Xeon).", "r²SCAN single point with band energies (3 atoms, 900 k-points, bands at 258 k-points): 7 s on 4 vCPUs (Intel Xeon 6975P-C).", "Together these used 6.7 vCPU-minutes."]}}